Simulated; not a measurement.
{"film": "amorphous Ga–Zn oxide (Ga:Zn = 1:2)", "defect": "one added H", "series": "Added H atoms in amorphous Ga–Zn oxide (Ga:Zn = 1:2), from site to site", "method": "Plane-wave PAW DFT in our DFT code, at the one k-point (¼, ¼, ¼) and at the film's own fixed lattice. r²SCAN found the structures, with the middle of a smooth cutoff at 330 eV in the searches and then at 540 eV. HSE06, DD-PBE0 and HISS are single points at those structures, at 510 eV. DD-PBE0 has 1/ε∞ = 0.302 of exact exchange, by the film's calculated ε∞, and HISS is a double range-separated hybrid. An even number of electrons was relaxed without spin, and then tested for a lower magnetic state in r²SCAN, but in the hybrids only at saddles with a narrow gap. \"HSE06, relaxed\" is no single point, but has each structure converged again in HSE06. At each charge DFT relaxed starting structures about the site, and for a full shell that stayed there a learned potential proposed more. The lowest form at the site was taken, which needn't be the lowest in the cell. Where hops were searched, it then settled, step by step, into any lower minimum that it reaches with its electrons kept, either over less than 0.2 eV or, if that minimum is no hop away, by a way no higher than its lowest hop. Values are for the settled form unless they say otherwise. H was searched throughout one sphere, of radius 3.5 Å about an O, so its forms lie at different places. At +1 it's a hydroxyl. At −1 it was searched as H⁻ on metal, and separately as a hydroxyl beside two electrons that metals trap within 4.2 Å of the H, and a level takes the lower of those in each method unless it says otherwise. That second search mostly began by drawing two metals together as the O between them made way. It had no learned potential, hops or settling, so how fast its form arises is unknown, and charge 0 wasn't started from it. A hop moves an O or H by over 1.5 Å to another site, or changes what an H is bonded to. It keeps any trapped electrons at every minimum and saddle on its way, and in r²SCAN has a barrier back of at least 0.15 eV. Its barrier is r²SCAN's highest saddle over the start, with no zero-point energy or correction for images. Where it has several, those within 0.1 eV of that one were tested too, and some lower ones, as where its prefactor is large. Its rate adds the waiting time over any of them that lengthens the wait by a quarter or more in some method. An untested one may still be the slowest. A rate is along that one way, and counts no time in any minimum but the start. A hop's end may fall further. A single hop may be undone, so these aren't the activation energies of diffusion. Climbing-image nudged elastic bands (NEBs) ran towards the likeliest neighbouring minima. A saddle was sought at each hump, and any that converged was relaxed down both sides, until saddles, or NEBs with no hump, joined the two ends, or a few rounds had run. The lowest hops found are given, with each sort of end in turn. Rates are from harmonic transition-state theory with quantum modes and no thermal expansion, times Skodje and Truhlar's tunnelling factor for a parabolic barrier. A prefactor is one saddle's rate divided by exp(−barrier/kT), so it includes the zero-point energy, which the barrier leaves out. Every method's rate has r²SCAN's prefactor, in which any other mode within 15 cm⁻¹ of zero counts as 15. The modes are the whole cell's, at the lower cutoff. Structures and charges are r²SCAN's. In, Ga and Zn count as bonded to O within 2.65, 2.35 and 2.5 Å, and to H within 2.45, 2.2 and 2.25. A bond to O is broken or made if it passes that by 0.15 Å on both sides. Coordinates are in Å from the O, the vacant site, the H or the middle of two H.", "film's_making": "The film is modelled by 7 cubic, periodic and stoichiometric cells of 156 atoms, with no surface and no hydrogen of their own. A learned potential cooled each from a melt, at 30 K/ps from 1,900 to 700 K, at no pressure. Most compositions were cooled more slowly, but those like this one then tend to crystallise. 1 more of this film's cells was dropped for beginning to crystallise. r²SCAN relaxed the cells to zero pressure, though a cube keeps a shear stress of about 1 GPa, and aged them: it put a vacancy (neutral, and +2) or a proton at each O, or a hydride beside each metal atom, relaxed, undid that and relaxed again, and kept any form that was over 0.04 eV lower with no O–O or metal–metal bond. A wider search can still find lower ones. A sputtered or ALD film isn't made so, and its structure may differ.", "known_errors": "At 34 sites r²SCAN's search was repeated with twice the effort and another seed. Of their 50 lowest barriers, 37 stayed within 0.05 eV. The rest moved by a median of 24%, and three several-fold, mostly as the defect began in another form. At the full cutoff and with opposite finite differences, 12 hops' r²SCAN prefactors moved by 0.08 of a decade (root mean square; 20%), but the harmonic approximation itself wasn't tested. Converged again in cells eight times as large, in r²SCAN at the lower cutoff, 61 barriers moved by 0.10 eV (root mean square; 12% of their mean), and most where the defect rearranges the film widely. Nine more had saddles whose filled level lay over r²SCAN's conduction edge or within 0.3 eV of it, and at least four of those ionised. Even with their electrons kept at the defect, the nine fell by 25% on average (17% in HSE06 at those structures), and two by over 75%. At the same structures, 31 r²SCAN barriers differed in VASP by 0.05 eV (root mean square; 6%). Against the RPA at the same structures, 36 barriers of defects with H were on average 12% lower in r²SCAN, and 7 to 8% in HSE06 and DD-PBE0, while HISS's scattered by 12%. For 24 of bare vacancies, the root mean square difference was 5% in HSE06 and DD-PBE0, 10% in r²SCAN and 14% in HISS. ", "lab_check": "We found no measurement of single hops in a film, or of H⁻'s, so only H⁺'s long-range diffusion was tested. For H⁺ in crystalline In₂O₃, HSE06's diffusivity at 450 °C was 6 times the measured one, within our bar of 30 times, but its activation energy was 44% (0.21 eV) too high, which misses our bar of 25%. In amorphous InGaZnO₄, HSE06's diffusivity (a geometric mean of eight cells) was off from four measured ones by a factor of 12 (from the logarithms' root mean square), within the bar of 30, being about 12 times too low at 100 °C and 19 times too high at 400. Its activation energy was 54% (0.44 eV) over the slope through those four, which misses the bar of 25%, and the other methods' were 46 to 68% over. The search was widened after the first comparison, in which HSE06 had a factor of 14 and 61%. The four are from one study, by way of a later paper's figure, of films rich in H whose ratio we took to be 1:1:1, and don't lie on one line: deuterium's slope up to 200 °C is 0.89 eV, and H's from 300 °C is 1.29. In crystalline ZnO, where we set no bar as measured slopes disagree, HSE06's diffusivity at 300 °C was about 85 times two measured ones, which traps may lower. Models of films' anneals and transistors' drift that were built on like calculations have missed their tests against measurements.", "cell": {"atoms": "Ga24 Zn48 O84", "side_Å": 12.54, "film's_density_g/cm³": 5.14}, "site": "cell 6, site 99, an O that was chosen at random, apart from its cell's others", "charges": [{"charge": "+1", "start": {"hydrogen_is": "a hydroxyl", "hydrogen": [{"nearest_O_Å": 0.999, "next_O_Å": 1.72, "between_those_O_Å": 2.71, "nearest_O's_metals": "Ga at 1.89 Å (4 O), Zn at 2.03 Å (4 O)", "Bader_charge_e": 0.62}]}, "search": "17 relaxations at neighbouring places, 43 NEBs and 58 saddles", "hops": [{"hop": "the proton moves to another O", "saddles_on_the_way": 1, "H_moves_Å": [0.75], "film's_change": {"furthest_move": "Ga by 1.07 Å", "move_over_0.5_Å": "1 Ga, 1 Zn and 1 O", "bonds_broken": "1 Ga–O and 3 Zn–O", "bonds_made": "1 Ga–O and 1 Zn–O"}, "saddle": {"its_unstable_mode_moves_most": "Ga", "hydrogen": [{"nearest_O_Å": 1.023, "next_O_Å": 1.65, "between_those_O_Å": 2.66, "nearest_O's_metals": "Zn at 1.97 Å (4 O), Zn at 2.00 Å (4 O), Zn at 2.10 Å (5 O)", "Bader_charge_e": 0.63}], "moving_O's_metals": "Ga at 1.83 Å (4 O), Zn at 1.96 Å (4 O)", "atoms_within_3.5_Å_of_the_moving_O_xyz": "O 0.00 0.00 0.00; H -0.38 1.24 -1.02; Ga 0.02 0.64 1.71; Zn 1.44 -0.65 -1.17; O -0.77 1.86 -1.74; Ga -2.29 -1.74 0.14; O -2.65 -0.53 -1.25; O 1.70 0.36 2.44; O -0.59 2.41 1.71; O -1.28 -0.18 2.88; Zn -2.65 1.37 -1.26; O 1.30 -2.53 -1.62; O 1.77 0.51 -2.80; O -1.30 -2.83 1.34; Zn 1.05 3.17 0.91; O 3.30 -0.96 -0.37", "imaginary_wavenumber_cm⁻¹": 79}, "end": {"hydrogen_is": "a hydroxyl", "hydrogen": [{"nearest_O_Å": 0.977, "next_O_Å": 2.18, "between_those_O_Å": 3.09, "nearest_O's_metals": "Zn at 1.98 Å (4 O), Zn at 2.02 Å (4 O), Zn at 2.14 Å (5 O)", "Bader_charge_e": 0.59}]}, "end_over_the_start_eV": {"r²SCAN": -0.02, "HSE06": -0.06, "DD-PBE0": -0.07, "HISS": -0.13, "HSE06, relaxed": -0.06}, "barrier_eV": {"r²SCAN": 0.43, "HSE06": 0.43, "DD-PBE0": 0.43, "HISS": 0.42, "HSE06, relaxed": 0.43}, "barrier's_range_across_methods": {"eV": 0.01, "percent_of_their_mean": 3}, "zero-point_change_eV": -0.01, "rates": {"100 °C": {"prefactor_THz": 19.0, "log10_of_the_rate_per_second": {"r²SCAN": 7.5, "HSE06": 7.5, "DD-PBE0": 7.5, "HISS": 7.6, "HSE06, relaxed": 7.5}, "range_in_decades": 0.1, "H's_rate_over_D's": 1.1}, "250 °C": {"prefactor_THz": 18.0, "log10_of_the_rate_per_second": {"r²SCAN": 9.1, "HSE06": 9.1, "DD-PBE0": 9.1, "HISS": 9.2, "HSE06, relaxed": 9.1}, "range_in_decades": 0.1, "H's_rate_over_D's": 1.1}, "400 °C": {"prefactor_THz": 17.0, "log10_of_the_rate_per_second": {"r²SCAN": 10.0, "HSE06": 10.0, "DD-PBE0": 10.0, "HISS": 10.1, "HSE06, relaxed": 10.0}, "range_in_decades": 0.1, "H's_rate_over_D's": 1.1}}}, {"hop": "the proton moves to another O", "saddles_on_the_way": 2, "H_moves_Å": [1.38], "film's_change": {"furthest_move": "Ga by 1.14 Å", "move_over_0.5_Å": "2 Ga, 3 O and 1 Zn", "bonds_broken": "1 Ga–O and 3 Zn–O", "bonds_made": "1 Ga–O and 1 Zn–O"}, "saddle": {"its_unstable_mode_moves_most": "H", "hydrogen": [{"nearest_O_Å": 1.21, "next_O_Å": 1.23, "between_those_O_Å": 2.36, "nearest_O's_metals": "Ga at 1.90 Å (4 O), Zn at 1.98 Å (4 O), Ga at 1.99 Å (5 O)", "Bader_charge_e": 0.61}], "atoms_within_3.5_Å_of_the_moving_H_xyz": "H 0.00 0.00 0.00; O -1.06 -0.22 -0.54; O 0.85 -0.33 0.83; Ga -0.95 -1.58 0.90; Zn -1.59 1.68 -0.75; O 0.14 2.15 -1.32; Ga -0.81 -1.46 -1.96; Zn 2.45 -0.58 -0.64; Ga 0.98 0.67 2.44; O -0.76 -2.75 -0.56; O 0.35 -0.69 -3.07; Zn 0.81 1.22 -2.85; O -2.45 -1.00 1.80; O -2.41 1.94 1.19; O 0.38 2.40 2.31; O 2.21 -2.44 -1.05; Zn -2.14 0.73 2.64", "imaginary_wavenumber_cm⁻¹": 943}, "end": {"hydrogen_is": "a hydroxyl", "hydrogen": [{"nearest_O_Å": 0.981, "next_O_Å": 1.98, "between_those_O_Å": 2.65, "nearest_O's_metals": "Ga at 1.95 Å (4 O), Zn at 2.06 Å (4 O), Ga at 2.08 Å (5 O)", "Bader_charge_e": 0.6}]}, "end_over_the_start_eV": {"r²SCAN": 0.38, "HSE06": 0.37, "DD-PBE0": 0.37, "HISS": 0.33, "HSE06, relaxed": 0.37}, "barrier_eV": {"r²SCAN": 0.72, "HSE06": 0.72, "DD-PBE0": 0.74, "HISS": 0.74, "HSE06, relaxed": 0.72}, "barrier's_range_across_methods": {"eV": 0.03, "percent_of_their_mean": 4}, "zero-point_change_eV": -0.1, "rates": {"100 °C": {"prefactor_THz": 970.0, "log10_of_the_rate_per_second": {"r²SCAN": 5.2, "HSE06": 5.3, "DD-PBE0": 5.0, "HISS": 5.0, "HSE06, relaxed": 5.3}, "range_in_decades": 0.4, "H's_rate_over_D's": 4.3}, "250 °C": {"prefactor_THz": 330.0, "log10_of_the_rate_per_second": {"r²SCAN": 7.6, "HSE06": 7.6, "DD-PBE0": 7.4, "HISS": 7.4, "HSE06, relaxed": 7.6}, "range_in_decades": 0.3, "H's_rate_over_D's": 2.7}, "400 °C": {"prefactor_THz": 190.0, "log10_of_the_rate_per_second": {"r²SCAN": 8.9, "HSE06": 8.9, "DD-PBE0": 8.7, "HISS": 8.8, "HSE06, relaxed": 8.9}, "range_in_decades": 0.2, "H's_rate_over_D's": 2.2}}}, {"hop": "the proton moves to another O", "saddles_on_the_way": 3, "H_moves_Å": [4.4], "film's_change": {"furthest_move": "Ga by 1.11 Å", "move_over_0.5_Å": "1 Ga, 1 O and 1 Zn", "bonds_broken": "1 Ga–O and 4 Zn–O", "bonds_made": "1 Ga–O and 1 Zn–O"}, "saddle": {"its_unstable_mode_moves_most": "H", "hydrogen": [{"nearest_O_Å": 1.21, "next_O_Å": 1.27, "between_those_O_Å": 2.38, "nearest_O's_metals": "Ga at 1.86 Å (4 O), Zn at 2.13 Å (4 O), Ga at 2.17 Å (5 O)", "Bader_charge_e": 0.58}], "atoms_within_3.5_Å_of_the_moving_H_xyz": "H 0.00 0.00 0.00; O -0.77 -0.85 0.39; O 0.14 1.13 -0.56; Ga -1.63 0.54 -1.04; Ga -0.86 -0.10 2.09; Zn 0.58 -1.62 -1.79; O 2.04 -1.53 -0.33; Ga 0.42 2.44 0.75; O -1.23 -0.85 -2.31; Zn 2.36 -0.48 1.37; O -0.86 1.76 1.98; O 0.85 -0.44 2.66; O -3.02 0.90 0.13; Zn -1.33 -2.82 0.98; O 2.18 2.25 1.21; O 1.75 -0.62 -2.94", "imaginary_wavenumber_cm⁻¹": 1146}, "end": {"hydrogen_is": "a hydroxyl", "hydrogen": [{"nearest_O_Å": 0.993, "next_O_Å": 1.77, "between_those_O_Å": 2.76, "nearest_O's_metals": "Ga at 1.88 Å (4 O), Zn at 2.20 Å (4 O), Ga at 2.22 Å (5 O)", "Bader_charge_e": 0.6}]}, "end_over_the_start_eV": {"r²SCAN": 0.3, "HSE06": 0.28, "DD-PBE0": 0.28, "HISS": 0.22, "HSE06, relaxed": 0.27}, "barrier_eV": {"r²SCAN": 1.18, "HSE06": 1.16, "DD-PBE0": 1.17, "HISS": 1.14, "HSE06, relaxed": 1.16}, "barrier's_range_across_methods": {"eV": 0.04, "percent_of_their_mean": 3}, "zero-point_change_eV": -0.08, "rates": {"100 °C": {"prefactor_THz": 570.0, "log10_of_the_rate_per_second": {"r²SCAN": -1.2, "HSE06": -0.9, "DD-PBE0": -1.0, "HISS": -0.7, "HSE06, relaxed": -0.9}, "range_in_decades": 0.5, "H's_rate_over_D's": 5.3}, "250 °C": {"prefactor_THz": 180.0, "log10_of_the_rate_per_second": {"r²SCAN": 2.9, "HSE06": 3.1, "DD-PBE0": 3.0, "HISS": 3.2, "HSE06, relaxed": 3.1}, "range_in_decades": 0.4, "H's_rate_over_D's": 3.0}, "400 °C": {"prefactor_THz": 100.0, "log10_of_the_rate_per_second": {"r²SCAN": 5.2, "HSE06": 5.3, "DD-PBE0": 5.3, "HISS": 5.5, "HSE06, relaxed": 5.3}, "range_in_decades": 0.3, "H's_rate_over_D's": 2.3}}}]}, {"charge": "−1", "start": {"hydrogen_is": "H on metal", "hydrogen": [{"nearest_O_Å": 2.583, "its_metals": "Ga at 1.56 Å (3 O)", "Bader_charge_e": -0.4}]}, "search": "22 relaxations at neighbouring places, 17 NEBs and 24 saddles", "ionising": "It can give electrons to the conduction band, as it becomes a hydroxyl. In r²SCAN the lowest such way found has its top 1.19 eV over the start. That is only an upper bound, and has no rate, since the band lies well over its true edge at this k-point.", "hops": [{"hop": "H moves among the metals", "saddles_on_the_way": 1, "H_moves_Å": [2.74], "film's_change": {"furthest_move": "O by 1.49 Å", "move_over_0.5_Å": "5 O, 2 Ga and 1 Zn", "bonds_broken": "1 Ga–O and 5 Zn–O", "bonds_made": "1 Ga–O and 2 Zn–O"}, "saddle": {"its_unstable_mode_moves_most": "H", "hydrogen": [{"nearest_O_Å": 2.502, "its_metals": "Zn at 1.79 Å (4 O)", "Bader_charge_e": -0.49}], "atoms_within_3.5_Å_of_the_moving_H_xyz": "H 0.00 0.00 0.00; Zn -0.05 1.30 1.23; Ga -2.26 0.02 -0.03; Ga 1.82 1.11 -1.14; O -1.79 1.73 0.27; O 0.83 -0.08 2.44; O -1.68 -0.64 -1.85; Zn -0.50 -1.48 2.16; O 1.62 2.10 0.49; O 1.30 -0.18 -2.45; O -2.35 -1.13 1.43; Ga -0.42 0.09 -3.06; O 0.00 -2.93 -1.07; O 3.34 0.32 -0.39; Zn -1.40 2.80 -1.29; Ga -1.65 -2.52 -1.77", "imaginary_wavenumber_cm⁻¹": 438}, "end": {"hydrogen_is": "H on metal", "hydrogen": [{"nearest_O_Å": 2.325, "its_metals": "Ga at 1.60 Å (3 O), Ga at 1.80 Å (4 O)", "Bader_charge_e": -0.46}]}, "end_over_the_start_eV": {"r²SCAN": 0.13, "HSE06": 0.1, "DD-PBE0": 0.12, "HISS": 0.14, "HSE06, relaxed": 0.1}, "barrier_eV": {"r²SCAN": 0.92, "HSE06": 0.93, "DD-PBE0": 0.99, "HISS": 1.16, "HSE06, relaxed": 0.93}, "barrier's_range_across_methods": {"eV": 0.24, "percent_of_their_mean": 24}, "zero-point_change_eV": -0.09, "rates": {"100 °C": {"prefactor_THz": 430.0, "log10_of_the_rate_per_second": {"r²SCAN": 2.2, "HSE06": 2.1, "DD-PBE0": 1.2, "HISS": -1.0, "HSE06, relaxed": 2.1}, "range_in_decades": 3.3, "H's_rate_over_D's": 2.0}, "250 °C": {"prefactor_THz": 240.0, "log10_of_the_rate_per_second": {"r²SCAN": 5.5, "HSE06": 5.4, "DD-PBE0": 4.8, "HISS": 3.2, "HSE06, relaxed": 5.4}, "range_in_decades": 2.3, "H's_rate_over_D's": 1.7}, "400 °C": {"prefactor_THz": 180.0, "log10_of_the_rate_per_second": {"r²SCAN": 7.4, "HSE06": 7.3, "DD-PBE0": 6.8, "HISS": 5.6, "HSE06, relaxed": 7.3}, "range_in_decades": 1.8, "H's_rate_over_D's": 1.5}}}, {"hop": "from H on metal to a hydroxyl", "saddles_on_the_way": 1, "H_moves_Å": [2.24], "film's_change": {"furthest_move": "O by 0.67 Å", "move_over_0.5_Å": "1 O and 1 Ga"}, "saddle": {"its_unstable_mode_moves_most": "H", "hydrogen": [{"nearest_O_Å": 1.461, "its_metals": "Ga at 1.59 Å (2 O)", "Bader_charge_e": 0.03}], "atoms_within_3.5_Å_of_the_moving_H_xyz": "H 0.00 0.00 0.00; O 1.33 0.21 0.58; Ga -0.67 1.41 -0.32; Ga 2.22 -1.27 0.08; O -0.45 2.24 1.39; O 1.18 -2.11 -1.24; Zn 1.28 1.41 2.06; Zn 0.93 -0.64 -2.61; O 1.97 0.90 -2.20; O -1.09 -0.83 -2.80; Zn -0.82 -2.59 -1.70; O -0.64 2.85 -1.40; O -1.32 -0.13 3.14; Zn -2.02 1.50 2.35", "imaginary_wavenumber_cm⁻¹": 1179}, "end": {"hydrogen_is": "a hydroxyl", "hydrogen": [{"nearest_O_Å": 0.977, "next_O_Å": 2.33, "between_those_O_Å": 3.17, "nearest_O's_metals": "Ga at 1.91 Å (4 O), Zn at 2.06 Å (5 O)", "Bader_charge_e": 0.59}], "trapped_electrons": {"of_the_highest_filled_level": "Ga with 2 O has 31% (and gains 0.97 e), Ga with 4 O has 8% (and gains 0.21 e)", "closest_of_those_metals": "Ga–Ga at 2.69 Å, against 3.26 in the perfect film"}}, "end_over_the_start_eV": {"r²SCAN": 1.03, "HSE06": 1.04, "DD-PBE0": 1.13, "HISS": 1.38, "HSE06, relaxed": 1.04}, "barrier_eV": {"r²SCAN": 2.0, "HSE06": 2.11, "DD-PBE0": 2.17, "HISS": 2.31, "HSE06, relaxed": 2.1}, "barrier's_range_across_methods": {"eV": 0.3, "percent_of_their_mean": 14}, "zero-point_change_eV": -0.06, "rates": {"100 °C": {"prefactor_THz": 1100.0, "log10_of_the_rate_per_second": {"r²SCAN": -12.0, "HSE06": -13.4, "DD-PBE0": -14.3, "HISS": -16.1, "HSE06, relaxed": -13.4}, "range_in_decades": 4.1, "H's_rate_over_D's": 3.0}, "250 °C": {"prefactor_THz": 500.0, "log10_of_the_rate_per_second": {"r²SCAN": -4.6, "HSE06": -5.6, "DD-PBE0": -6.2, "HISS": -7.5, "HSE06, relaxed": -5.6}, "range_in_decades": 2.9, "H's_rate_over_D's": 2.0}, "400 °C": {"prefactor_THz": 370.0, "log10_of_the_rate_per_second": {"r²SCAN": -0.4, "HSE06": -1.2, "DD-PBE0": -1.7, "HISS": -2.7, "HSE06, relaxed": -1.2}, "range_in_decades": 2.3, "H's_rate_over_D's": 1.7}}}]}], "note_on_the_runs": "A run of rough relaxations has up to four, with the time of all and the steps of the longest.", "run_times": ["rough r²SCAN relaxations of a search, in our DFT code, 11 runs (157 atoms): 76 to 862 s each on 4 vCPUs (AMD EPYC, Intel Xeon).", "rough r²SCAN bands, with their saddles and descents, in our DFT code, 28 runs (157 atoms): 306 to 3,863 s each on 8 vCPUs (AMD EPYC, Intel Xeon).", "rough r²SCAN bands, with their saddles and descents, in our DFT code, 32 runs (157 atoms): 284 to 2,646 s each on 4 vCPUs (AMD EPYC, Intel Xeon).", "r²SCAN saddle search and single point, in our DFT code, 6 runs (157 atoms): 180 to 1,062 s each on 8 vCPUs (AMD EPYC, Intel Xeon).", "single points in HSE06, DD-PBE0, HISS, with the search for lower states, in our DFT code, 10 runs (157 atoms): 37 to 62 s each on one H100.", "HSE06 saddle search and single point, in our DFT code, 5 runs (157 atoms): 24 to 42 s each on one H100.", "r²SCAN relaxation and single point, in our DFT code, 5 runs (157 atoms): 169 to 304 s each on 8 vCPUs (AMD EPYC, Intel Xeon).", "HSE06 relaxation and single point, in our DFT code, 5 runs (157 atoms): 20 to 23 s each on one H100.", "the whole cell's rough r²SCAN force constants, by finite differences, in our DFT code, 7 runs (157 atoms): 155 to 211 s each on one H100."]}